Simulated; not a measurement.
{"step": "SiH2Cl2* → SiHCl2* + H*", "covered_by": "Br*, 12 in the cell, or 7.9 a nm²", "face": "TaSi₂(10-12)", "about": "Part of a network of reactions for the thermal atomic layer deposition of TaSi2 on itself. The slab was cut from the crystal at rev-vdW-DF2's lattice (a = 4.800, c = 6.586 Å), and is 7.6 Å thick, with its lowest 52% of atoms held and Si outermost. In rev-vdW-DF2 it had the lowest surface energy of 24 endings of 6 low-index faces that aren't polar, each in its smallest cell, at chemical potentials midway between those of the film's equilibria with its two neighbouring solids. In rev-vdW-DF2's tests of this slab with Cl, CO and an adatom, a finer k-mesh than the energies' moved an energy of adsorption by up to 0.009 eV (0.6%), a wider cell (where the site was the same) by 0.01 eV (0.7%), and more held layers by 0.06 eV (3.8%), where the percentages are of those energies' mean size.", "method": "Plane-wave PAW DFT in our DFT code. rev-vdW-DF2 made the structures and vibrations, from starts that learned potentials proposed, and r²SCAN+rVV10, optB88-vdW and RPBE are single points on those structures. optB88-vdW is close kin to rev-vdW-DF2, so their agreement shows little. RPBE has no dispersion, so it binds large fragments too weakly, to the slab and to each other. A star marks what is adsorbed. Energies are electronic, with no zero-point energy unless they say so. PET-MAD ran with D3 dispersion. The slab is Ta27Si60, with its lowest 45 atoms held, in a cell of 1.53 nm² by 25 Å, with a dipole correction. Its k-mesh is 2×2 shifted for structures and 3×3 shifted for energies, which are extrapolated from a Gaussian smearing of 0.2 eV. Each energy had a search for lower electronic states. rev-vdW-DF2's also tested for a magnet, and the other methods have spin only where it found one. In a bond or a structure the slab's atoms are marked (s) and the layer's (l), and z is from the slab's highest atom under the layer alone. Atoms count as bonded within 1.22 times the sum of their covalent radii plus 0.1 Å, and hollows of different stacking aren't told apart. Wavenumbers are with the slab held still, so by the reduced mass the stretch of a bond to one of its atoms is too low, by up to about half where that atom is much the lighter. The layer is held still too, so the stretch of a heavy atom's bond to one of its light atoms can be several times too low. The layer's copies are spectators, and whatever the equation names is added to them. Every structure has that same count, which stay whole on the slab but are arranged anew, and its energy is taken against the layer alone, as its own search arranged it, which needn't be the lowest way. What is added can squeeze the spectators into the rest of a small cell, which can cost more than on a wide face at this coverage. Only a metal atom that is added, bare or in a complex, may bond to spectators, and not if one of its ligands is their like. Any other bond to one counts as another species, and so as another step. Whether such a layer would form, or last at a process's temperature, isn't tested here. Each reactant and product is at its lowest found, in a cell of its own with the whole layer. But SiH2Cl2* was sought by landing the free molecule, so a lower form may lie behind a barrier. A path may pass through such a form, and the values still count from the given one.", "the_layer_alone_in_rev-vdW-DF2": {"copies_by_their_bonds": {"Br to 1 Si and 1 Ta": 6, "Br to 1 Si": 5, "Br to 1 Ta": 1}, "it_rebuilds_the_face": "It moves atoms of the slab by up to about 1.4 Å."}, "search": "The learned potential PET-MAD began 18 scans and 40 guesses with the bonds half made, tried tops in 112 further arrangements of the spectators, and refined the lowest. DFT tried 1 of its lowest paths, and a lower one may exist. Moves between sites, of the spectators too, are taken to be faster than the step.", "known_errors": ["Against 15 barriers of small molecules on Ru, Rh, Ir and NiAl, derived from measurements (three are those of functionals that match molecular beams, one of them RPBE), the mean absolute error was 0.41 eV (46% of the mean size) in rev-vdW-DF2, 0.50 (55%) in r²SCAN+rVV10, 0.35 (39%) in optB88-vdW and 0.16 (18%) in RPBE. On average rev-vdW-DF2 put the 7 from the gas 0.56 eV (77%) too low, the 5 splittings on the surface 0.29 eV (31%) too low and the 3 recombinations 0.28 eV (22%) too high. In rev-vdW-DF2, 29 differences between them of over 0.2 eV (0.87 on average) were 58% off, and 86% had the right sign. So rev-vdW-DF2 missed our pass mark (0.2 eV and 25%, with differences under 50% off and 85% right in sign). RPBE met it. Trends between faces are barely tested. No measured case had a halogen, a precursor or a large ligand, or was on Mo or a silicide.", "That check is of clean faces. Among spectators only two values were checked, water's binding among O on Ru and CO's barrier to burning among O on Rh (with 0.44 of a layer, against the measured 0.5), and the mean absolute error was 0.18 eV (20% of the mean size) in rev-vdW-DF2, 0.33 (37%) in r²SCAN+rVV10, 0.18 (21%) in optB88-vdW and 0.27 (30%) in RPBE. These are too few for a pass.", "A lower arrangement may exist. A fragment that is no step's reactant has seldom had such a start.", "Of 161 random states and tops on covered faces, a search twice as long from another seed found one lower by over 0.1 eV for 29 (18%), by 1.12 eV at most, and only a higher one for 25. It found one for 1 of the 2 that had none.", "In 14 random cases with no spin in the narrower cells, VASP's r²SCAN+rVV10 gave the saddles' heights over their two ends within 0.008 eV of this program's on average (1.0% of their mean size), and 0.04 eV at worst."], "outcome": "On the lowest proposed path DFT found no saddle, and its start relaxed straight to the products. The top is no stationary point: DFT relaxed it with its reacting coordinates held where PET-MAD's path was highest, and with springs on any other bond within the adsorbate that was about to part.", "top_above_the_reactants_eV": {"covered": {"rev-vdW-DF2": 1.54, "r²SCAN+rVV10": 1.6, "optB88-vdW": 1.79, "RPBE": 2.69, "range": "1.15 eV, 60% of their mean size (0.25 eV without RPBE)"}, "clean": {"rev-vdW-DF2": 0.04, "r²SCAN+rVV10": 0.06, "optB88-vdW": 0.05, "RPBE": 0.06}}, "top_above_the_free_molecule_eV": {"covered": {"rev-vdW-DF2": 1.22, "r²SCAN+rVV10": 1.27, "optB88-vdW": 1.36, "RPBE": 2.84, "range": "1.62 eV, 97% of their mean size (0.14 eV without RPBE)", "signs": "agree"}, "clean": {"rev-vdW-DF2": -0.84, "r²SCAN+rVV10": -0.85, "optB88-vdW": -0.68, "RPBE": 0.08}}, "top_above_the_products_eV": {"covered": {"rev-vdW-DF2": 1.01, "r²SCAN+rVV10": 1.16, "optB88-vdW": 1.21, "RPBE": 1.21, "range": "0.20 eV, 17% of their mean size (0.20 eV without RPBE)"}, "clean": {"rev-vdW-DF2": 0.39, "r²SCAN+rVV10": 0.52, "optB88-vdW": 0.48, "RPBE": 0.39}}, "reaction_energy_eV": {"covered": {"rev-vdW-DF2": 0.53, "r²SCAN+rVV10": 0.44, "optB88-vdW": 0.58, "RPBE": 1.48, "range": "1.04 eV, 137% of their mean size (0.14 eV without RPBE)", "signs": "agree"}, "clean": {"rev-vdW-DF2": -0.35, "r²SCAN+rVV10": -0.46, "optB88-vdW": -0.43, "RPBE": -0.33}}, "entrance": "PET-MAD pressed the molecule through the layer onto the slab and lifted it off in several ways, and DFT relaxed only the highest point of the lowest one or two, with the height of its centre held and springs that keep its bonds from stretching far, which can raise it. A point whose layer then moved by over 0.8 Å is passed over, so the easiest way in may be lower. It lay 4.1 Å from the slab, and at 1.12 eV against the free molecule in rev-vdW-DF2. It was still 1.5 Å above the layer there, so that energy probably comes from bending the molecule or rearranging the layer, which weren't told apart. It may be a real cost of getting ready to bind, or may be the search's. The layer moved by up to 0.7 Å in that relaxation, so a point further in may lie higher.", "rates": {"about": "By transition-state theory, at kT/h over the highest in free energy of the top and the two sides, with no tunnelling, diffusion or count of equivalent paths. Where two fragments meet, a constant is per site, and is to be multiplied by both coverages. The adsorbate's atoms vibrate harmonically on a rigid slab, with imaginary modes and those under 50 cm⁻¹ raised to that, which understates the entropy of what is loosely bound. They leave out the layer's own vibrations and the entropy of its arrangements.", "°C": [200, 300, 400], "forward": {"rev-vdW-DF2_zero_point_change_to_the_top_eV": -0.06, "rev-vdW-DF2_prefactor_over_the_top_at_300_°C_per_s": "2.0e+10", "log10_rate_constant_per_s": {"rev-vdW-DF2": [-5.4, -2.7, -0.7], "r²SCAN+rVV10": [-6.1, -3.3, -1.2], "optB88-vdW": [-8.1, -4.9, -2.6], "RPBE": [-17.6, -12.8, -9.4], "range": [12.2, 10.1, 8.7], "range_without_RPBE": [2.7, 2.2, 1.9]}}, "backward": {"rev-vdW-DF2_zero_point_change_to_the_top_eV": -0.05, "rev-vdW-DF2_prefactor_over_the_top_at_300_°C_per_s": "1.0e+12", "log10_rate_constant_per_s": {"rev-vdW-DF2": [1.8, 3.6, 4.8], "r²SCAN+rVV10": [0.1, 2.2, 3.7], "optB88-vdW": [-0.4, 1.8, 3.3], "RPBE": [-0.4, 1.8, 3.3], "range": [2.2, 1.8, 1.5], "range_without_RPBE": [2.2, 1.8, 1.5]}}, "from_the_gas": {"about": "Of an ideal gas that is trapped at every collision, and then either leaves or takes this step, on 15 sites a nm². It assumes a free way to where the path begins, which may be a ready hole in the layer, so the real chance may be orders of magnitude lower.", "collisions_per_site_and_s_at_10_Pa": [8000.0, 7300.0, 6700.0], "log10_chance_per_collision_if_the_way_in_is_free": {"rev-vdW-DF2": [-18.3, -15.9, -14.2], "r²SCAN+rVV10": [-18.8, -16.4, -14.6], "optB88-vdW": [-19.7, -17.1, -15.3], "RPBE": [-35.5, -30.2, -26.4], "range": [17.2, 14.3, 12.2], "range_without_RPBE": [1.4, 1.2, 1.1]}}}, "in_rev-vdW-DF2": {"apart": {"SiH2Cl2*": "it lies clear of the slab", "SiHCl2*": "Si to 1 Si", "H*": "H to 1 Si and 1 Ta"}, "along_the_path": {"top": {"eV_against_the_top_on_the_structures_mesh": 0.0, "parting_Si2–H4_Å": 1.79, "bonded": "Cl to 1 Si; Si to 1 Si and 2 Ta; H to 1 Ta (×2)"}, "after": {"eV_against_the_top_on_the_structures_mesh": -0.22, "parting_Si2–H4_Å": 2.64, "bonded": "Cl to 1 Si; Si to 1 Si and 2 Ta; H to 1 Ta; H to 1 Si and 1 Ta"}}, "at_the_top": {"bonds_to_the_slab_Å": {"Cl1–Si(s)": [2.52], "Si2–Ta(s)": [2.64, 2.68], "Si2–Si(s)": [2.71], "H3–Ta(s)": [1.89], "H4–Ta(s)": [1.84]}, "own_bonds_Å": {"Cl1–Si2": 2.16, "Si2–H3": 1.71, "Si2–H4": 1.79, "Si2–Cl5": 2.09}, "bader_charge_e": -0.65, "bader_charges_e": {"Cl1": -0.69, "Si2": 1.7, "H3": -0.53, "H4": -0.43, "Cl5": -0.7}, "work_function_eV": {"the_layer_alone": 5.26, "with_it": 5.23}, "wavenumbers_cm-1": "57 103 120 144 168 193 261 414 415 495 617 804 1094 1495 1645", "to_the_nearest_spectators_Å": ["H3–Br(l) 2.81", "Cl1–Br(l) 3.15", "H3–Br(l) 3.15"], "structure_Å": "Cl1 0.00 0.00 1.78; Si2 1.99 0.14 0.95; H3 1.69 1.76 0.47; H4 3.16 -1.21 0.92; Cl5 2.80 0.53 2.84; Si(s) -0.61 0.36 -0.65; Ta(s) 1.81 1.45 -1.39; Ta(s) 3.13 -1.32 -0.92; Si(s) 4.19 0.95 -0.42; Br(l) 2.31 4.20 1.73; Br(l) -2.97 0.99 2.14; Br(l) -0.71 3.81 0.53"}}, "notes": ["SiH2Cl2* is bound differently on the clean face (Si to 1 Si and 2 Ta; H to 1 Ta (×2)), so the two faces' values are of unlike states.", "In RPBE the reactant lies above the free molecule at this structure, so barriers and rates from that state mean little there."], "doubts": ["Some of these results are doubtful; see the notes after them."], "notes_on_the_results": {"doubts": ["SiH2Cl2*, with the layer, moves an atom of the slab by about 1.36 Å, so it doesn't simply lie on the face as that was cut.", "In rev-vdW-DF2 2 of 5 starts of SiH2Cl2* didn't stay as they were. The lowest of those became SiHCl2* + H*, 1.30 eV above the given state, which may be short-lived.", "On PET-MAD 19 of 112 starts of SiH2Cl2* broke up, so it may split where it reaches the slab, as most of those starts put it in a ready hole in the layer. Its state is only the lowest that stayed whole.", "In rev-vdW-DF2 2 of 4 starts of SiH2Cl2* on the clean face didn't stay as they were. The lowest of those became SiHCl2* + H*, 0.06 eV above the given state, which may be short-lived.", "SiHCl2*, with the layer, moves an atom of the slab by about 1.96 Å, so it doesn't simply lie on the face as that was cut.", "In rev-vdW-DF2 1 of 5 starts of SiHCl2* on the clean face didn't stay as they were. The lowest of those became SiCl* + Cl* + H*, 0.55 eV below the given state, which may be short-lived.", "H*, with the layer, moves an atom of the slab by about 1.39 Å, so it doesn't simply lie on the face as that was cut.", "The top, with the layer, moves an atom of the slab by about 1.56 Å, so it doesn't simply lie on the face as that was cut."]}, "run_times": ["a search for a fragment's layers with the learned potential PET-MAD (109 atoms): 3,110 s on 16 vCPUs (AMD EPYC).", "anneals by molecular dynamics, and relaxations with a learned potential, and not DFT (99 atoms): 97 s on one shared H100.", "relaxations with a learned potential, and not DFT (99 atoms): 2 s on one shared H100.", "rev-vdW-DF2 relaxation of a slab in our DFT code, 5 runs (99 atoms): 123 to 164 s each on 16 vCPUs (AMD EPYC).", "rev-vdW-DF2 single point on a slab in our DFT code, with a search for lower electronic states, 3 runs (99 to 104 atoms): 60 to 465 s each on 16 vCPUs (AMD EPYC, Intel Xeon).", "a search for a fragment's poses with the learned potential PET-MAD (92 atoms): 640 s on 16 vCPUs (AMD EPYC).", "a search for a step's saddles with the learned potential PET-MAD, 2 runs (92 to 104 atoms): 696 to 2,391 s each on 16 vCPUs (AMD EPYC, Intel Xeon).", "a search for a fragment's poses among spectators with the learned potential PET-MAD (104 atoms): 2,076 s on 16 vCPUs (Intel Xeon).", "rev-vdW-DF2 search for a saddle and its ends in our DFT code, with the learned potential PET-MAD choosing the steps (104 atoms): 953 s on 16 vCPUs (AMD EPYC).", "r²SCAN+rVV10 single point on a slab in our DFT code, with a search for lower electronic states, 2 runs (99 to 104 atoms): 195 to 281 s each on 16 vCPUs (AMD EPYC).", "optB88-vdW single point on a slab in our DFT code, with a search for lower electronic states, 2 runs (99 to 104 atoms): 100 to 136 s each on 16 vCPUs (AMD EPYC, Intel Xeon).", "RPBE single point on a slab in our DFT code, with a search for lower electronic states, 2 runs (99 to 104 atoms): 75 to 78 s each on 16 vCPUs (AMD EPYC, Intel Xeon).", "rev-vdW-DF2 force constants of an adsorbate by finite differences in our DFT code (104 atoms): 545 s on 16 vCPUs (AMD EPYC)."]}